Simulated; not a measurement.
{"formula": "Ag2ZnSiS4", "space_group": "Pmn2_1", "property": "elastic stiffness", "method": {"name": "r²SCAN, from the stresses under strains of about 1% with the atoms relaxed, at 0 K", "program": "dft", "known_error": "In our tests of r²SCAN on semiconductors and insulators without moments, the bulk modulus was typically 6% from the measured one (167 crystals), and the shear modulus 4%, mostly too high (57)."}, "notes": ["The constants are the independent ones, in Voigt's notation, with x along a and y in the plane of a and b.", "The first three moduli are a polycrystal's, as Hill's means of Reuss's and Voigt's bounds, and they give the sound speeds and the Debye temperature. The hydrostatic bulk modulus is a single crystal's, in the limit of zero pressure. The minimum conductivity is Cahill's estimate of what vibrations alone would carry in the same solid fully disordered, at high temperature, and isn't the crystal's.", "An elastically stable crystal can still have unstable vibrations.", "The remaining notes are on the crystal's structure and ground state.", "r²SCAN puts Cu's and Ag's filled d levels too high, so such a compound's gap is typically 0.6 to 1.1 eV too narrow, and can close."], "values": {"bulk_modulus_GPa": 66.6, "shear_modulus_GPa": 20.6, "young_modulus_GPa": 56.0, "poisson_ratio": 0.36, "elastically_stable": true, "elastic_constants_GPa": {"C11": 96.3, "C12": 48.6, "C13": 36.4, "C22": 99.6, "C23": 58.2, "C33": 122, "C44": 15.6, "C55": 18.5, "C66": 15.9}, "density_g_per_cm3": 4.37, "hydrostatic_bulk_modulus_GPa": 66.1, "bulk_modulus_bounds_GPa": [66.1, 67.1], "shear_modulus_bounds_GPa": [19.6, 21.6], "universal_anisotropy_index": 0.53, "bulk_over_shear_modulus": 3.23, "young_moduli_along_x_y_z_GPa": [71.9, 60.4, 86.7], "linear_compressibilities_along_x_y_z_per_TPa": [6.6, 4.4, 4.14], "longitudinal_sound_speed_km_per_s": 4.64, "transverse_sound_speed_km_per_s": 2.17, "mean_sound_speed_km_per_s": 2.44, "debye_temperature_K": 265, "minimum_lattice_thermal_conductivity_W_per_m_K": 0.66}, "measured": ["Measured on Ag2ZnSiS4 (monoclinic, Pc): density 4.366 g/cm³ (calculated from X-ray cell)."], "structure": {"cell": {"a": 7.321, "b": 7.045, "c": 6.444}, "sites": [["Ag", "4b", 0.2395, 0.1662, 0], ["Zn", "2a", 0, 0.3614, 0.4809], ["Si", "2a", 0, 0.6637, 0.9849], ["S", "2a", 0, 0.3909, 0.8452], ["S", "2a", 0, 0.6522, 0.3152], ["S", "4b", 0.2387, 0.8196, 0.8904]], "relaxed_in": "r²SCAN", "starting_structure": "a calculated one from the Open Quantum Materials Database"}, "ground_state": {"method": "r²SCAN", "program": "dft", "energy_above_hull_meV_per_atom": 14, "magnetic_order": "none"}, "notes_on_the_results": {"notes": ["The remaining notes are on the crystal's structure and ground state.", "The crystal lies 14 meV per atom above another structure of this formula, one from the Materials Project in space group Pc."]}, "run_times": {"this_property": ["r²SCAN relaxation in a fixed cell for the elastic constants, 7 runs (16 atoms, 54 k-points): from 14 s (3 steps) to 26 s (5 steps) on 16 vCPUs (AMD EPYC), summing to 2.5 min."]}}